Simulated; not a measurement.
{"title": "CH₃Cl breaking its C–Cl bond, on bare TiC(100)", "sort": "an etchant's dissociation", "process": "chemical etching, by neutral molecules or atoms in a vacuum, with no ions, light or solvent", "equation": "the surface + CH₃Cl(g) → CH₃ (on 1 Ti) + Cl (on 1 Ti)", "notation": "A star marks an atom that is bound to the rest of the solid, a dot a dangling bond, and (g) one molecule or atom in the gas.", "surface": "bare TiC(100).", "molecules": ["CH₃Cl, chloromethane"], "series": [{"series": "A molecule breaks one of its bonds on a bare surface (the surface: bare TiC(100))", "what_changes": "the etchant", "here": "CH₃Cl"}, {"series": "A molecule breaks one of its bonds on a bare surface (the etchant: CH₃Cl)", "what_changes": "the surface and its site", "here": "bare TiC(100)"}], "method": {"slab": "The slab was cut from the bulk crystal, with 4 atomic layers. The lowest 2 are held at the bulk's places. For this record DFT relaxed all but the 52 held atoms of the slab's 104 (Ti₅₂C₅₂), in a periodic cell of 11.02 by 11.02 Å at 90° (1.21 nm²) that is 22.5 Å high.", "dft": "Plane-wave PAW DFT, with a cutoff of 510 eV (around which the plane waves fade out), a 3×3 mesh of k-points centred on Γ, Gaussian smearing of 0.2 eV and a dipole correction. Each gas is one molecule in a box, at the same cutoff. Structures were converged on r²SCAN+rVV10's own forces, to 0.03 eV/Å unless a doubt says otherwise, by our optimiser, in which a learned potential only chooses the next point. Each energy is then a single point with a search for lower electronic states, magnetic ones included. The values in rev-vdW-DF2 and RPBE are such single points on r²SCAN+rVV10's structures, and not those methods' own minima or saddles. RPBE has no dispersion term, so can put a state that dispersion binds, as it does a large adsorbed molecule, far too high.", "search": "Paths were searched with the potential PET-MAD (PET-MAD-S 1.6, learned from r²SCAN without spin), with D3(BJ) added. From 3 choices of reacting atoms it relaxed 95 poses with the bonds half made, tried to climb from 16 of them to saddles, and drove the bonds from 10 other starts, and found 26 paths, repeats included. The choices were of these sorts: with only Cl drawn to Ti; with Cl drawn to Ti and C to C; with Cl drawn to Ti and C to Ti. 5 of the lowest paths were then tried in DFT. The record gives one that runs downhill from the gas if there is one, and otherwise the lowest, preferring those without side reactions. Each saddle has a negative curvature in DFT, and was followed down on both sides. A lower path, or another reaction altogether, may exist. Any barrier between the gas and the path's start wasn't searched for in DFT. Beside those counts, a second search from 34 new starts, with another learned potential, offered DFT no further path. The lowest product was sought from poses of the whole gas, and then by 403 relaxations in another learned potential, with the fragments set down at random sites or as in like cases' products. DFT relaxed 2 of the forms that those searches gave. The times that are listed leave out those searches' runs on the potentials.", "zero_point_terms": "They are harmonic, from the vibrations of 11 atoms at and around the reacting bonds, with all the others held.", "warnings": "The optimiser's points go through the program's interface for dynamics, which can warn of a trajectory's energy whenever the search jumps to an unrelated structure. A real change of electronic state at a given structure shows against its single point, and is then listed as a doubt."}, "known_errors": ["This sort of step hasn't been checked against measurements. Where 17 saddles from the same search were set against experiments, mostly for small molecules on silicon and metals, r²SCAN+rVV10's energy from the gas was off by 0.38 eV on average (70% of their mean size), and too low in 16. In a related check of 14 measured bonds of H, O, Cl and I atoms to metals, r²SCAN+rVV10 overbound by a mean 12% (28% in the four with a halogen), where RPBE erred by 5%.", "In a random 44 steps with a whole barrier, a harder search from another seed moved that by a mean 0.04 eV (3%), and lowered no highest saddle by over 0.05 eV, but in two it found only a barrier 0.3 or 0.5 eV (5 or 48%) higher. Of eight with a partial or stray path, it lowered one by 1.05 eV (75% of those barriers' mean). Of 11 with no barrier, it gave a saddle in one. ", "Energies are electronic ones, extrapolated to no smearing, with no zero-point, thermal or entropy terms and no spin–orbit coupling. They hold for this slab and coverage, and the slab's size wasn't varied for this case."], "reacting_bonds": {"mechanism_searched": "One C–Cl bond parts. The halves were drawn towards open atoms of the surface, but are free to end anywhere, or to part further.", "site_and_mechanism": "with only Cl drawn to Ti", "bonds_to_break": ["Cl109–C105"], "pairs_that_the_search_drew_together": ["Ti79–Cl109"]}, "outcome": "One saddle was found on the path. The lowest product found with no other bond of the gas parted is CH₃ (on 1 C and 2 Ti) + Cl (on 1 Ti).", "values": [{"quantity": "barrier", "definition": "The energy of the saddle less that of the path's start.", "eV": {"r²SCAN+rVV10": 1.4, "rev-vdW-DF2": 1.46, "RPBE": 1.43}, "agreement": "The slab's 2 methods with dispersion span 0.06 eV, or 4% of r²SCAN+rVV10's value.", "zero_point_term_to_add_eV": {"r²SCAN+rVV10": -0.17}}, {"quantity": "saddle's energy from the gas", "definition": "The energy of the saddle less that of the reactants apart. It's negative where the saddle lies below the gas's level.", "eV": {"r²SCAN+rVV10": 0.88, "rev-vdW-DF2": 1.0, "RPBE": 1.53}, "agreement": "The slab's 2 methods with dispersion agree on the sign, and span 0.12 eV, or 14% of r²SCAN+rVV10's value. RPBE, without dispersion, has the same sign as r²SCAN+rVV10.", "zero_point_term_to_add_eV": {"r²SCAN+rVV10": -0.14}}, {"quantity": "reverse barrier", "definition": "The energy of the saddle less that of intermediate 1.", "eV": {"r²SCAN+rVV10": 0.4, "rev-vdW-DF2": 0.31, "RPBE": 0.25}, "agreement": "The slab's 2 methods with dispersion span 0.09 eV, or 23% of r²SCAN+rVV10's value.", "zero_point_term_to_add_eV": {"r²SCAN+rVV10": -0.02}}, {"quantity": "largest rise", "definition": "Each method's own largest rise from one state to a later one, between the reactants and the products, among the states that it calculated. In r²SCAN+rVV10 it's from the path's start to the saddle.", "eV": {"r²SCAN+rVV10": 1.4, "rev-vdW-DF2": 1.46, "RPBE": 1.53}, "agreement": "The slab's 2 methods with dispersion span 0.06 eV, or 4% of r²SCAN+rVV10's value.", "zero_point_term_to_add_eV": {"r²SCAN+rVV10": -0.17}}, {"quantity": "adsorption energy", "definition": "The energy of the path's start less that of the reactants apart. It's negative where the gas binds, before it reacts. Only places near the reacting sites were searched.", "eV": {"r²SCAN+rVV10": -0.52, "rev-vdW-DF2": -0.46, "RPBE": 0.1}, "agreement": "The slab's 2 methods with dispersion agree on the sign, and span 0.06 eV, or 12% of r²SCAN+rVV10's value. RPBE, without dispersion, has the opposite sign to r²SCAN+rVV10.", "zero_point_term_to_add_eV": {"r²SCAN+rVV10": 0.03}}, {"quantity": "reaction energy", "definition": "The energy of the path's end less that of the reactants apart. It's negative where the step releases energy. The product is the minimum in which this path ends, and may not be the lowest.", "eV": {"r²SCAN+rVV10": 0.62, "rev-vdW-DF2": 0.7, "RPBE": 1.36}, "agreement": "The slab's 2 methods with dispersion agree on the sign, and span 0.08 eV, or 13% of r²SCAN+rVV10's value. RPBE, without dispersion, has the same sign as r²SCAN+rVV10.", "zero_point_term_to_add_eV": {"r²SCAN+rVV10": -0.09}}, {"quantity": "reaction energy to the lowest product found", "definition": "The energy of the same bond's splitting, to the lowest product of a separate search over sites and conformers, which a learned potential proposed and DFT relaxed. No path to that product was calculated. This case's series take this value. In it C105 is bonded to H108, H106, H107, C92, Ti84 and Ti83; Cl109 is bonded to Ti79.", "eV": {"r²SCAN+rVV10": -1.43, "rev-vdW-DF2": -1.26, "RPBE": -0.35}, "agreement": "The slab's 2 methods with dispersion agree on the sign, and span 0.17 eV, or 12% of r²SCAN+rVV10's value. RPBE, without dispersion, has the same sign as r²SCAN+rVV10."}], "rate_constants": {"about": "log₁₀ of rates in s⁻¹ over one saddle at one site, by harmonic transition-state theory. Each takes its method's energies, and r²SCAN+rVV10's quantum vibrations of the atoms that the zero-point terms cover, with those under 50 cm⁻¹ raised to that. The spread is that of the methods with dispersion. It isn't the whole error, since tunnelling, other paths, anharmonic motion and the other atoms' entropy are left out. None is given where a barrier is too low for the theory, or from a molecule that the method binds by under 3kT. They haven't been checked against measurements, and aren't rates of growth or etching.", "tables": [{"of": "From the gas over the saddle. It's for a free site and an ideal gas at 1 Torr, and holds while adsorbed molecules mostly desorb again. None is given where they would mostly fill the site.", "rates": [{"celsius": 25, "log10_per_second": {"r²SCAN+rVV10": -10.0, "rev-vdW-DF2": -12.0, "RPBE": -20.9}, "spread_in_decades": 2.0}, {"celsius": 250, "log10_per_second": {"r²SCAN+rVV10": -3.9, "rev-vdW-DF2": -5.0, "RPBE": -10.1}, "spread_in_decades": 1.1}, {"celsius": 600, "log10_per_second": {"r²SCAN+rVV10": -0.3, "rev-vdW-DF2": -1.0, "RPBE": -4.1}, "spread_in_decades": 0.7}]}, {"of": "From the path's start over the saddle. The molecule can desorb instead, so this doesn't rank gases by how readily they react.", "rates": [{"celsius": 25, "log10_per_second": {"r²SCAN+rVV10": -7.6, "rev-vdW-DF2": -8.6, "RPBE": null}, "spread_in_decades": 1.0}, {"celsius": 250, "log10_per_second": {"r²SCAN+rVV10": 1.8, "rev-vdW-DF2": 1.3, "RPBE": null}, "spread_in_decades": 0.5}, {"celsius": 600, "log10_per_second": {"r²SCAN+rVV10": 7.0, "rev-vdW-DF2": 6.6, "RPBE": null}, "spread_in_decades": 0.4}]}, {"of": "Backwards from intermediate 1 over the saddle.", "rates": [{"celsius": 25, "log10_per_second": {"r²SCAN+rVV10": 6.5, "rev-vdW-DF2": 7.9, "RPBE": 8.9}, "spread_in_decades": 1.4}, {"celsius": 250, "log10_per_second": {"r²SCAN+rVV10": 9.3, "rev-vdW-DF2": 10.1, "RPBE": 10.7}, "spread_in_decades": 0.8}, {"celsius": 600, "log10_per_second": {"r²SCAN+rVV10": 10.9, "rev-vdW-DF2": 11.4, "RPBE": 11.7}, "spread_in_decades": 0.5}]}]}, "notes": ["Where two minima follow each other on the path, the saddle between them wasn't located. They can differ in conformation or in bonding.", "DFT's first search ran out of steps or time with its best path's top at +0.88 eV from the reactants apart in r²SCAN+rVV10. It then tried the proposed paths whose lower saddles it had converged but not followed. That gave a path whose saddles and end reach +0.88 eV, and whose end, which may be no minimum or may have reacted further, lies at +0.62 eV. It was less sound or not clearly better, so this record gives the first. The first's end lies at +0.62 eV."], "states": {"about": "All of these are r²SCAN+rVV10's, unless a key names another method. An atom's number is its place in the cell, and a bonded neighbour is any atom within about 1.3 times the sum of the covalent radii, which at a saddle can be a mere contact. Energies count from the surface before the step, with any arriving gas far away. An imaginary wavenumber is from DFT's curvature along a direction that the optimiser's model gave, so its size is a lower limit. Stiff vibrations are the harmonic ones above 1300 cm⁻¹, of the atoms around the reacting bonds alone. Atoms' moments are Hirshfeld's. Where a molecule has no bound empty level, its LUMO is a state of its box. A d band's centre is taken from 10 eV below the Fermi level to 5 eV above. The dipole is the whole cell's, and is positive where its positive end is on top.", "in_order": [{"state": "the surface before the step", "is": "a minimum", "bonded_neighbours_Å": {"Ti79": "C66 2.08, C92 2.16, C102 2.16, C104 2.16, C101 2.16"}, "bader_charges_e": {"Ti79": 1.78}, "work_function_eV": 4.5, "d_band_centres_from_the_fermi_level_eV": {"Ti79": 1.31}, "dipole_e_Å": -0.26}, {"state": "the arriving gas", "is": "a molecule of CH₃Cl", "lengths_Å": {"Cl109–C105": 1.78}, "stiff_vibrations_per_cm": [1375, 1478, 1480, 3066, 3168, 3169], "bonded_neighbours_Å": {"C105": "H108 1.09, H107 1.09, H106 1.09, Cl109 1.78", "Cl109": "C105 1.78"}, "bader_charges_e": {"C105": 0.17, "Cl109": -0.3}, "homo_lumo_gap_eV": {"r²SCAN+rVV10": 7.02}}, {"state": "the path's start", "is": "a minimum", "energy_eV": -0.52, "lengths_Å": {"Cl109–C105": 1.79, "Ti79–Cl109": 2.76}, "stiff_vibrations_per_cm": [1353, 1455, 1481, 3048, 3146, 3168], "bonded_neighbours_Å": {"Ti79": "C66 2.13, C102 2.17, C92 2.17, C101 2.17, C104 2.17, Cl109 2.76", "C105": "H106 1.09, H107 1.09, H108 1.09, Cl109 1.79", "Cl109": "C105 1.79, Ti79 2.76"}, "bader_charges_e": {"Ti79": 1.8, "C105": 0.13, "Cl109": -0.32, "sum over the atoms from the gas": -0.02}, "work_function_eV": 4.08, "dipole_e_Å": 0.02}, {"state": "the saddle", "is": "a saddle", "energy_eV": 0.88, "lengths_Å": {"Cl109–C105": 2.71, "Ti79–Cl109": 2.38}, "imaginary_wavenumber_per_cm": 207, "stiff_vibrations_per_cm": [1402, 1412, 3103, 3278, 3297], "bonded_neighbours_Å": {"Ti79": "C101 2.19, C104 2.19, C102 2.19, C92 2.19, C66 2.29, Cl109 2.38", "C105": "H106 1.08, H107 1.08, H108 1.08", "Cl109": "Ti79 2.38"}, "bader_charges_e": {"Ti79": 1.86, "C105": -0.06, "Cl109": -0.61, "sum over the atoms from the gas": -0.53}, "moments_muB": {"cell": 0.75, "Ti79": 0.02, "C105": 0.6, "Cl109": 0.01}, "work_function_eV": 4.9, "dipole_e_Å": -0.52}, {"state": "intermediate 1", "is": "a minimum", "energy_eV": 0.48, "lengths_Å": {"Cl109–C105": 3.57, "Ti79–Cl109": 2.34}, "stiff_vibrations_per_cm": [1393, 1414, 3058, 3229, 3268], "bonded_neighbours_Å": {"Ti79": "C102 2.19, C92 2.19, C101 2.20, C104 2.20, C66 2.33, Cl109 2.34", "C105": "H107 1.08, H108 1.08, H106 1.09, Ti91 2.65", "Cl109": "Ti79 2.34"}, "bader_charges_e": {"Ti79": 1.87, "C105": -0.21, "Cl109": -0.67, "sum over the atoms from the gas": -0.69}, "moments_muB": {"cell": 0.99, "Ti79": 0.0, "C105": 0.63, "Cl109": 0.0}, "work_function_eV": 5.09, "dipole_e_Å": -0.63, "other_bonds_since_the_reactants": "Ti91–C105 formed"}, {"state": "the path's end", "is": "a minimum", "energy_eV": 0.62, "lengths_Å": {"Cl109–C105": 3.52, "Ti79–Cl109": 2.31}, "stiff_vibrations_per_cm": [1393, 1405, 2992, 3088, 3103], "bonded_neighbours_Å": {"Ti79": "C102 2.19, C92 2.19, C101 2.21, C104 2.21, C66 2.34, Cl109 2.31", "C105": "H108 1.09, H107 1.09, H106 1.09, Ti91 2.17", "Cl109": "Ti79 2.31"}, "bader_charges_e": {"Ti79": 1.87, "C105": -0.39, "Cl109": -0.63, "sum over the atoms from the gas": -1.06}, "work_function_eV": 5.47, "dipole_e_Å": -0.87, "other_bonds_since_the_reactants": "Ti91–C105 formed"}]}, "structures": {"about": "Positions in Å of the reacting groups and the atoms that hold them, with the vacuum along +z. The minima and saddles are r²SCAN+rVV10's. The slab is periodic in its plane, so two bonded atoms may be printed a cell apart.", "the path's start": "C66 9.32 8.47 10.32; Ti79 9.32 8.47 12.46; Ti91 7.62 5.93 12.39; C92 11.45 8.90 12.50; C101 7.19 8.05 12.50; C102 8.90 10.60 12.50; C104 9.75 6.35 12.50; C105 8.37 7.05 15.71; H106 8.35 7.02 16.79; H107 7.37 7.17 15.29; H108 8.86 6.17 15.30; Cl109 9.33 8.47 15.21", "the saddle": "C66 9.32 8.47 10.32; Ti79 9.32 8.47 12.60; Ti91 7.62 5.93 12.40; C92 11.47 8.90 12.48; C101 7.18 8.05 12.49; C102 8.89 10.62 12.49; C104 9.75 6.33 12.49; C105 7.89 6.37 15.77; H106 8.06 6.52 16.83; H107 7.01 6.79 15.31; H108 8.54 5.70 15.22; Cl109 9.35 8.51 14.98", "the path's end": "C66 9.32 8.47 10.31; Ti79 9.33 8.49 12.66; Ti91 7.62 5.92 12.65; C92 11.47 8.91 12.48; C101 7.17 8.07 12.49; C102 8.89 10.62 12.48; C104 9.77 6.33 12.49; C105 7.37 5.66 14.79; H106 8.40 5.62 15.17; H107 6.90 6.57 15.17; H108 6.81 4.79 15.14; Cl109 9.39 8.54 14.96"}, "run_times": ["search for the step's paths with the learned potential PET-MAD and D3(BJ) (109 atoms): 812 s on 16 vCPUs (AMD EPYC).", "starts for a second search with the learned potential PET-MAD and D3(BJ) (109 atoms): 128 s on 8 vCPUs (Intel Xeon).", "searches for saddles and their ends with a learned potential, and not DFT (109 atoms): 104 s on one shared H100.", "r²SCAN+rVV10 relaxation, with the learned potential PET-MAD choosing the steps, 7 runs (104 to 109 atoms): 89 to 350 s each on 16 vCPUs (AMD EPYC, AMD EPYC 9755, Intel Xeon 6975P-C).", "r²SCAN+rVV10 single point, with a search for lower electronic states, 13 runs (104 to 109 atoms): 453 to 1,548 s each on 16 vCPUs (AMD EPYC, AMD EPYC 9755, Intel Xeon, Intel Xeon 6975P-C).", "r²SCAN+rVV10 relaxation of a molecule in the DFT code, with the learned potential PET-MAD choosing the steps (5 atoms): 14 s on 8 vCPUs (AMD EPYC).", "r²SCAN+rVV10 single point of a molecule in the DFT code, with a search for lower electronic states (5 atoms): 18 s on 8 vCPUs (AMD EPYC).", "r²SCAN+rVV10 search for saddles and their ends in the DFT code, with the learned potential PET-MAD choosing the steps, 2 runs (109 atoms): 3,583 to 4,341 s each on 16 vCPUs (AMD EPYC 9755, Intel Xeon).", "r²SCAN+rVV10 search for saddles and their ends in the DFT code, with the learned potential PET-MAD choosing the steps, 2 runs (109 atoms): 12,392 to 55,028 s each on 32 vCPUs (Intel Xeon, Intel Xeon 6975P-C).", "r²SCAN+rVV10 single point, with a search for lower electronic states, 8 runs (109 atoms): 311 to 428 s each on 32 vCPUs (AMD EPYC 9755, Intel Xeon 6975P-C).", "rev-vdW-DF2 single point, with a search for lower electronic states, 2 runs (104 to 109 atoms): 451 to 464 s each on 16 vCPUs (Intel Xeon, Intel Xeon 6975P-C).", "RPBE single point, with a search for lower electronic states, 2 runs (104 to 109 atoms): 240 to 382 s each on 16 vCPUs (AMD EPYC, Intel Xeon 6975P-C).", "rev-vdW-DF2 single point of a molecule in the DFT code, with a search for lower electronic states (5 atoms): 15 s on 8 vCPUs (AMD EPYC).", "RPBE single point of a molecule in the DFT code, with a search for lower electronic states (5 atoms): 9 s on 8 vCPUs (AMD EPYC).", "rev-vdW-DF2 single points on 3 structures in the DFT code, with a search for lower electronic states, 2 runs (109 atoms): 720 to 813 s each on 32 vCPUs (Intel Xeon 6975P-C).", "RPBE single points on 3 structures in the DFT code, with a search for lower electronic states, 2 runs (109 atoms): 763 to 850 s each on 32 vCPUs (AMD EPYC 9755, Intel Xeon 6975P-C).", "r²SCAN+rVV10 force constants by finite differences in the DFT code, 5 runs (104 to 109 atoms): 955 to 3,052 s each on 16 vCPUs (AMD EPYC 9755, Intel Xeon, Intel Xeon 6975P-C).", "r²SCAN+rVV10 force constants by finite differences in the DFT code (5 atoms): 63 s on 8 vCPUs (AMD EPYC).", "r²SCAN+rVV10 force constants by finite differences in the DFT code, 4 runs (109 atoms): 3,258 to 3,628 s each on 32 vCPUs (AMD EPYC 9755, Intel Xeon 6975P-C).", "rev-vdW-DF2 single point, with a search for lower electronic states, 2 runs (109 atoms): 254 to 263 s each on 32 vCPUs (AMD EPYC 9755, Intel Xeon 6975P-C).", "RPBE single point, with a search for lower electronic states, 2 runs (109 atoms): 242 to 246 s each on 32 vCPUs (AMD EPYC 9755, Intel Xeon 6975P-C)."]}